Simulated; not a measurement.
{"material": "amorphous Si₂₂Ge₁₉As₇Se₅₂", "nominal_atomic_percent": {"As": 7.0, "Ge": 19.0, "Se": 52.0, "Si": 22.0}, "how_its_cells_were_made": "A learned potential (a NEP) cooled 6 melts of about 100 atoms (starting temperature 1200 K) at 0.7 K/ps, under 0.3 GPa, and another, PET-MAD, annealed them. VASP, in r²SCAN+rVV10 without spin, then relaxed each glass's atoms and volume at 0 K. The melts were cooled under a load, which was chosen to bring six trial glasses near their measured densities. So fast a quench leaves more disorder than a real glass has, and the composition may really crystallise or unmix.", "cell": "Number 1 of 6. One cell's values scatter about the glass's.", "atoms_in_the_cell": {"As": 6, "Ge": 19, "Se": 51, "Si": 22}, "structure": {"method": "A learned potential's quench, last relaxed in r²SCAN+rVV10 by our DFT code.", "cubic_cell_side_angstrom": 14.069, "positions_angstrom": {"As": [[8.89, 4.3, 11.91], [13.69, 10.14, 12.06], [4.7, 13.2, 13.87], [12.72, 12.55, 9.94], [13.76, 10.31, 9.6], [3.15, 0.18, 6.71]], "Ge": [[5.92, 8.04, 12.04], [6.53, 10.18, 5.02], [6.96, 10.61, 2.52], [6.32, 2.56, 9.73], [1.17, 13.62, 8.03], [1.11, 3.52, 1.5], [11.28, 4.37, 13.07], [10.3, 13.96, 2.81], [9.11, 4.38, 4.7], [3.02, 13.44, 3.4], [4.98, 2.5, 2.32], [7.09, 7.27, 1.44], [6.91, 3.83, 3.34], [4.53, 1.56, 0.07], [9.59, 10.34, 2.64], [6.22, 12.92, 1.76], [1.53, 1.19, 4.38], [11.04, 11.61, 11.56], [11.78, 11.01, 4.58]], "Se": [[7.68, 11.54, 13.11], [7.39, 5.16, 6.6], [9.69, 3.19, 8.73], [3.18, 8.68, 12.11], [12.45, 2.85, 11.37], [3.26, 10.47, 8.01], [6.12, 2.46, 12.61], [10.99, 5.39, 6.03], [6.04, 9.99, 10.35], [1.92, 10.8, 0.78], [6.17, 6.22, 10.26], [9.69, 13.84, 7.98], [9.03, 1.97, 5.21], [2.24, 2.19, 13.51], [14.03, 1.32, 2.24], [13.42, 5.59, 3.32], [5.87, 6.1, 3.46], [11.42, 10.54, 6.94], [2.22, 5.1, 11.9], [6.37, 12.03, 6.58], [10.97, 12.07, 1.05], [12.9, 6.57, 10.93], [9.56, 10.81, 9.8], [5.45, 9.17, 1.41], [10.09, 0.07, 11.98], [13.42, 7.67, 6.7], [8.37, 3.97, 1.41], [11.16, 2.32, 0.58], [0.41, 4.45, 8.51], [8.7, 8.12, 12.36], [9.43, 12.19, 4.37], [5.13, 8.43, 5.96], [8.52, 8.65, 5.18], [13.53, 12.84, 4.64], [5.39, 0.24, 9.81], [13.58, 13.68, 13.07], [2.66, 12.25, 11.3], [4.35, 3.43, 8.53], [9.72, 6.95, 9.13], [8.16, 0.28, 1.2], [5.6, 5.82, 14.07], [2.13, 7.48, 9.13], [0.58, 8.88, 3.48], [3.33, 11.34, 4.48], [2.23, 6.69, 1.15], [2.27, 6.02, 5.58], [12.62, 1.95, 6.63], [12.55, 7.72, 0.47], [5.31, 0.34, 3.54], [1.57, 1.27, 9.66], [2.89, 3.19, 3.33]], "Si": [[7.21, 4.3, 13.57], [1.86, 7.05, 13.0], [1.07, 6.38, 7.47], [8.04, 10.12, 11.25], [9.33, 12.92, 13.8], [1.88, 10.54, 12.55], [11.96, 1.28, 12.86], [9.54, 5.22, 7.69], [3.69, 1.29, 8.76], [1.06, 0.44, 0.43], [11.62, 12.6, 7.85], [2.7, 12.92, 1.05], [6.86, 7.1, 5.33], [0.38, 7.05, 4.81], [1.7, 11.59, 9.26], [4.09, 12.08, 6.56], [13.21, 13.8, 6.67], [13.76, 7.85, 12.6], [0.14, 7.25, 1.94], [8.33, 6.31, 10.87], [10.36, 1.75, 7.04], [0.9, 5.87, 10.2]]}}, "density": {"method": "The volume that VASP's r²SCAN+rVV10 gave after the learned potential's quench.", "known_error": "It was about 4% under the measured density in 32 chalcogenide glasses and films.", "g_per_cm3": 3.86}, "thermal_conductivity": {"method": "Calculated by the harmonic theory of Allen and Feldman, in r²SCAN+rVV10 without spin, by our plane-wave PAW DFT code. That relaxed the cell's atoms again at its volume, to 0.003 eV/Å, and found its force constants by perturbation theory, at 300 eV and Γ. They were interpolated to 4×4×4 wavevectors, with the long-ranged forces of the Born charges. A mode's diffusivity sums its couplings to the others by the heat flux, and we gave that sum's delta function a Gaussian's standard deviation of 0.5 meV, which is four spacings of the lower half of the modes. The modes have Bose–Einstein statistics, and the structure is frozen at every temperature. Anharmonicity, the long free paths of sound waves, any electrons' heat and a film's interfaces are left out.", "known_error": "It usually reads low, and it failed its check on changes. For about 35 chalcogenide glasses and films at room temperature, it gave a median of about 0.75 of the measured value, and 0.6 to 1.15 for eight in ten. Most bulk selenides read about 0.7, as did Ge₂Sb₂Te₅, the best-measured film, while one laboratory's films and two Te-rich glasses mostly read high. It followed the changes among bulk Ge–Ga–Se glasses, but among like tellurides it did worse than assuming none. Other temperatures are unchecked, and many such glasses soften or crystallise below 600 K.", "cautions": ["Some of these results are doubtful; see the notes after them."], "at_300_k_w_per_m_k": 0.187, "along_x_y_and_z_at_300_k_w_per_m_k": [0.149, 0.168, 0.245], "by_temperature_w_per_m_k": {"100 K": 0.156, "150 K": 0.171, "200 K": 0.179, "250 K": 0.184, "300 K": 0.187, "400 K": 0.191, "500 K": 0.192, "600 K": 0.193}, "notes_on_the_results": {"cautions": ["In this cell, some interpolated modes away from Γ are imaginary, and are left out."]}}, "dielectric_response": {"method": "Perturbation theory in r²SCAN+rVV10 by our DFT code, on one shifted k-point, with the ions' part from the harmonic modes at Γ. One soft mode can dominate that part in a cell.", "known_error": "These weren't checked against measurements, and defect levels in a quenched cell's gap can inflate them. In 99 chalcogenide cells the electronic constant was a median 6% above that of a method in VASP, and the static one 9%.", "electronic_dielectric_constant": 7.15, "static_dielectric_constant": 11.0, "mean_born_charges_e": {"As": -0.91, "Ge": 1.78, "Se": -1.49, "Si": 2.17}}, "run_times": ["r²SCAN+rVV10 relaxation, perturbation theory with a field and Allen–Feldman sums in our DFT code (98 atoms): 853 s on 16 vCPUs (AMD EPYC)."]}